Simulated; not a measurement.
{"formula": "BaY2Ag3", "space_group": "P4/mmm", "property": "electric field gradients and quadrupole couplings", "method": {"name": "r²SCAN", "program": "dft", "known_error": "In our tests on 74 crystals, 83 quadrupole couplings of various elements lay typically 10% from the measured ones, and within 25% four times in five, though small ones can be far off."}, "notes": ["The gradients are for atoms at rest. Vzz is the tensor's principal value of largest size. A coupling is the size of eQVzz/h, for the isotope's tabulated quadrupole moment Q (Stone, IAEA, INDC(NDS)-0833, 2021). A site's number counts its element's sites in the structure's order."], "caution": "Some of these results are doubtful; see the notes after them.", "structure": {"cell": {"a": 3.749, "c": 11.361}, "sites": [["Ba", "1a", 0, 0, 0], ["Y", "2g", 0, 0, 0.3447], ["Ag", "1d", 0.5, 0.5, 0.5], ["Ag", "2h", 0.5, 0.5, 0.2112]], "relaxed_in": "r²SCAN", "starting_structure": "a calculated one from the Alexandria database"}, "values": {"sites": {"Ba": {"Vzz_1e21_V_per_m2": -12.5, "asymmetry": 0.0, "Vzz_axis": "along c (towards a neighbouring Y)", "isotope": "137Ba", "quadrupole_coupling_size_MHz": 71.6, "highest_NQR_line_MHz": 35.8}, "Y": {"Vzz_1e21_V_per_m2": 3.19, "asymmetry": 0.0}, "Ag1": {"Vzz_1e21_V_per_m2": -3.33, "asymmetry": 0.0}, "Ag2": {"Vzz_1e21_V_per_m2": -1.27, "asymmetry": 0.0}}}, "ground_state": {"method": "r²SCAN", "program": "dft", "energy_above_hull_meV_per_atom": 37, "magnetic_order": "none"}, "notes_on_the_results": {"notes": ["At Y, Ag1 and Ag2, a coarser mesh of k-points may change the gradient by up to a quarter, or by 0.04 × 10²¹ V/m² where it is small."]}, "run_times": {"this_property": ["r²SCAN single point with electric field gradients (6 atoms, 2,420 k-points): 12 s on 16 vCPUs (AMD EPYC).", "r²SCAN single point with electric field gradients (6 atoms, 1,152 k-points): 23 s on 4 vCPUs (AMD EPYC).", "Together these used 4.7 vCPU-minutes."]}}